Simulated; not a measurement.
{"formula": "CdNiGe2O6", "space_group": "C2/c", "property": "Bader charges", "method": {"name": "r²SCAN+U (U = 2.4 eV on Ni), with Bader's analysis of the density", "program": "our DFT code", "known_error": "In our tests on over 100 crystals, our DFT code's and VASP's mean charges of an element differed by 0.01 e in the median, and by about 0.3 e at most, in perchlorates, where our DFT code's match a calculation with all the electrons."}, "notes": ["A Bader charge is not an oxidation state: in a salt it's usually smaller, and in an alloy it also counts how the atoms share the space.", "Our own script averages the atoms' charges, and gives any maximum of the density on a bond between two like atoms of a non-metal or metalloid to those atoms.", "The remaining notes are on the crystal's structure and ground state.", "In our tests on oxides of divalent Mn or Ni, the gap in r²SCAN with a U was mostly too narrow, by up to 1.8 eV.", "r²SCAN+U can choose the wrong magnetic order, or give one to a crystal that really has none."], "caution": "The crystal's structure or ground state is in some doubt; see the notes after the results.", "values": {"mean_charges_e": {"Cd": 1.38, "Ni": 1.39, "Ge": 2.45, "O": -1.28}, "mean_basin_volumes_Å3": {"Cd": 14.0, "Ni": 8.8, "Ge": 7.8, "O": 13.1}}, "structure": {"cell": {"a": 9.948, "b": 9.093, "c": 5.334, "beta": 103.65}, "sites": [["Cd", "4e", 0, 0.2138, 0.25], ["Ni", "4e", 0, 0.5899, 0.25], ["Ge", "8f", 0.2081, 0.0946, 0.7867], ["O", "8f", 0.1123, 0.4164, 0.1278], ["O", "8f", 0.129, 0.2528, 0.648], ["O", "8f", 0.1417, 0.0502, 1.0616]], "relaxed_in": "r²SCAN+U (U = 2.4 eV on Ni)", "starting_structure": "a calculated one from the Alexandria database"}, "ground_state": {"method": "r²SCAN+U", "program": "our DFT code", "energy_above_hull_meV_per_atom": 9, "magnetic_order": "antiferromagnetic"}, "notes_on_the_results": {"notes": ["The remaining notes are on the crystal's structure and ground state.", "The crystal's relaxation moved far from the starting structure."]}, "run_times": {"this_property": ["Our DFT code, r²SCAN+U single point with Bader charges (40 atoms, 80 k-points, spin-polarised): 2.1 min on 16 vCPUs (Intel Xeon)."]}}